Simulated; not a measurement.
{"formula": "Ca3BiN", "space_group": "Pm-3m", "property": "point defect", "of": {"defect": "Ca vacancy"}, "method": {"name": "r²SCAN supercell at one k-point, searched from several starting structures in PBEsol, corrected for its size, and set against HSE06's band edges", "program": "VASP 6.6.1, with our DFT code for the band edges and the permittivity, and pydefect 0.10.1 for the correction", "known_error": "This sort of defect wasn't checked systematically, but donors' levels deeper than 0.1 eV were 0.4 eV from measured ones on average, and anion vacancies' 0.6 eV; formation energies were 0.5 eV off for Schottky and Frenkel pairs, nearly all in halides, and a like calculation of neutral oxygen vacancies was 0.8 eV off."}, "notes": ["At a charge of 0 or above, the vacancy's holes can bond the anions around it in many ways. So further starting structures brought those anions together, or moved one towards the empty site. The most promising new structures, if any, were also relaxed in r²SCAN, and count where it finds them clearly lower. A still lower one isn't ruled out.", "N₂ is taken as no richer than at 1000 K and 1 bar, and all else is at 0 K.", "The remaining notes are on the crystal's structure and ground state.", "The ground state's two gaps alone don't show whether spin–orbit coupling has inverted the bands.", "Without spin–orbit coupling, the gap in r²SCAN of a compound of Pb, Bi or Po can be far wider than the real one, as it is in PbTe and Bi₂Te₃.", "With spin–orbit coupling a gap in r²SCAN is usually too narrow, unless the bands are inverted, so it needn't be nearer the real one than the gap without."], "caution": "Some of these results are doubtful; see the notes after them.", "values": {"host_band_gap_eV": 1.05, "stable_charges": [0, -1, -2], "transition_levels": [{"charges": "0/-1", "above_valence_band_eV": 0.01, "below_conduction_band_eV": 1.04, "kind": "shallow acceptor"}, {"charges": "-1/-2", "above_valence_band_eV": 0.03, "below_conduction_band_eV": 1.03, "kind": "shallow acceptor"}], "formation_energy_with_fermi_level_at_valence_band_top_eV": {"0": 2.33, "-1": 2.33, "-2": 2.36}, "formation_energy_with_fermi_level_in_mid_gap_eV": 1.31, "growth_for_these_energies": {"favours_the_defect": "most", "chemical_potentials_from_elements_at_0_K_eV": {"Ca": -1.58}, "in_equilibrium_with": ["N₂ gas at 1000 K and 1 bar", "solid Ca₅Bi₄ from our own calculations"]}, "opposite_growth": {"chemical_potentials_from_elements_at_0_K_eV": {"Ca": 0.0}, "in_equilibrium_with": ["elemental Ca"], "adds_to_formation_energy_eV": 1.58}}, "structure": {"cell": {"a": 4.885}, "sites": [["Ca", "3c", 0, 0.5, 0.5], ["Bi", "1a", 0, 0, 0], ["N", "1b", 0.5, 0.5, 0.5]], "relaxed_in": "r²SCAN", "starting_structure": "a measured one from the Crystallography Open Database"}, "ground_state": {"method": "r²SCAN", "program": "our DFT code", "energy_above_hull_meV_per_atom": 0, "magnetic_order": "none"}, "notes_on_the_results": {"notes": ["Charges from +4 to −2 were calculated, in a supercell of 50 atoms whose images lie 10.9 Å apart. There, at one mean-value k-point, away from Γ, VASP relaxed 29 defect structures with PBEsol, and then, with r²SCAN, the best at each charge that the defect held. A relaxation stops, often at its first step in the second functional, once it is predicted to gain under 4 meV more in the first or 8 meV in the second, and that gain is counted. One that runs out of steps may have up to 50 meV left. The size correction (after Kumagai and Oba) uses a static permittivity of 24.", "Aligned by the mean electrostatic potential, HSE06's valence-band top lies 0.25 eV below r²SCAN's, and its conduction-band bottom 0.10 eV above r²SCAN's, whose gap is 0.70 eV with the supercell's settings. These values leave out spin–orbit coupling, which narrows the ground state's gap by 0.34 eV. Unless it is said below, a deep level stays put while those edges move, so its depth changes by that edge's shift.", "The level (0/−1) is shallow: no deeper state of its hole was found by a search that began in PBEsol, and a hydrogen-like model with a calculated band mass of 0.27 free-electron masses binds it by under 0.01 eV. The level (−1/−2) is shallow: no deeper state of its hole was found by a search that began in PBEsol, and a hydrogen-like model with a calculated band mass of 0.27 free-electron masses binds it by roughly 0.025 eV.", "At a charge of −2, its 2 nearest N (at first 2.44 Å away) move about 0.2 Å outwards.", "These numbers aren't settled, and are only for information. With the Fermi level at the valence-band top, the formation energy came out at 5.79 eV at a charge of +4.", "With the Fermi level at the valence-band top, the formation energy is 4.50 eV at a charge of +3, 4.04 eV at +2 and 3.01 eV at +1. By these runs those charges are never stable, and in a larger cell the defect may not keep them."]}, "run_times": {"this_property": ["Our DFT code, HSE06 single point (5 atoms, 128 k-points): 8 s on 16 vCPUs (AMD EPYC).", "Our DFT code, r²SCAN single point with band energies (5 atoms, 256 k-points, bands at 4 k-points): 8 s on 4 vCPUs (Intel Xeon).", "Our DFT code, r²SCAN DFPT Γ-point phonons, permittivity and Born charges with their ground state (5 atoms, 500 k-points, 2,916-point k-mesh for the density and further k-points of its own for the field's response): 59 s on 4 vCPUs (AMD EPYC 9R45).", "pydefect, finite-size charge corrections, 30 runs: 2 to 3 s each on 4 vCPUs, summing to 62 s.", "Its runs, timed or not, include those on the perfect crystal, and any on an element, but not those behind its hull of competing phases."]}}